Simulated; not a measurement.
{"formula": "La3Rh7P4", "space_group": "C2/m", "property": "electric field gradients and quadrupole couplings", "method": {"name": "r²SCAN", "program": "dft", "known_error": "In our tests on 74 crystals, 83 quadrupole couplings of various elements lay typically 10% from the measured ones, and within 25% four times in five, though small ones can be far off."}, "notes": ["The gradients are for atoms at rest. Vzz is the tensor's principal value of largest size. A coupling is the size of eQVzz/h, for the isotope's tabulated quadrupole moment Q (Stone, IAEA, INDC(NDS)-0833, 2021). A site's number counts its element's sites in the structure's order."], "caution": "Some of these results are doubtful; see the notes after them.", "structure": {"cell": {"a": 15.488, "b": 4.009, "c": 9.584, "beta": 126.51}, "sites": [["La", "2a", 0, 0, 0], ["La", "4i", 0.328, 0, 0.3287], ["Rh", "2c", 0, 0, 0.5], ["Rh", "4i", 0.1706, 0, 0.4232], ["Rh", "4i", 0.2987, 0, 0.9592], ["Rh", "4i", 0.4962, 0, 0.7333], ["P", "4i", 0.1098, 0, 0.8309], ["P", "4i", 0.336, 0, 0.712]], "relaxed_in": "r²SCAN", "starting_structure": "a calculated one from the Alexandria database"}, "values": {"sites": {"La1": {"Vzz_1e21_V_per_m2": -14.4, "asymmetry": 0.06, "Vzz_axis": "along c", "isotope": "139La", "quadrupole_coupling_size_MHz": 71.8, "highest_NQR_line_MHz": 15.4}, "La2": {"Vzz_1e21_V_per_m2": 6.79, "asymmetry": 0.93, "Vzz_axis": "at 47° to its shortest bond (to Rh)", "isotope": "139La", "quadrupole_coupling_size_MHz": 33.8, "highest_NQR_line_MHz": 6.57}, "Rh1": {"Vzz_1e21_V_per_m2": -10.3, "asymmetry": 0.56}, "Rh2": {"Vzz_1e21_V_per_m2": -3.51, "asymmetry": 0.98}, "Rh3": {"Vzz_1e21_V_per_m2": -1.61, "asymmetry": 0.35}, "Rh4": {"Vzz_1e21_V_per_m2": -4.76, "asymmetry": 0.08}, "P1": {"Vzz_1e21_V_per_m2": -1.82, "asymmetry": 0.36}, "P2": {"Vzz_1e21_V_per_m2": 0.84, "asymmetry": 0.45}}}, "ground_state": {"method": "r²SCAN", "program": "dft", "energy_above_hull_meV_per_atom": 102, "magnetic_order": "none"}, "notes_on_the_results": {"notes": ["At Rh1, Rh2, Rh3, Rh4, P1 and P2, a coarser mesh of k-points may change the gradient by up to a quarter, or by 0.04 × 10²¹ V/m² where it is small.", "Where the asymmetry is near 1, Vzz's sign and axis say little."]}, "run_times": {"this_property": ["r²SCAN single point with electric field gradients, 2 runs (14 atoms): 24 s (384 k-points) and 50 s (800 k-points) on 16 vCPUs (Intel Xeon)."]}}